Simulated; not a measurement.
{"material": "amorphous Al₄₉Y₂₄Hf₁₈Zr₉ oxide", "nominal_atomic_percent": {"Al": 18.6, "Hf": 6.83, "O": 62.05, "Y": 9.11, "Zr": 3.42}, "how_its_cells_were_made": "The learned potential PET-MAD-S 1.6 cooled 6 melts of about 101 atoms (starting temperature 3600 to 4300 K) at 80 to 94 K/ps, with its pressure corrected to DFT's, to 45% of their starting temperature, and then to 300 K in a few ps. VASP, in r²SCAN+rVV10 without spin, then relaxed each glass's atoms and volume at 0 K. Springs kept the hot anions from pairing. So fast a quench leaves more disorder than a real glass has, and the composition may really crystallise or unmix.", "cell": "Number 1 of 6. One cell's values scatter about the glass's.", "atoms_in_the_cell": {"Al": 19, "Hf": 7, "O": 62, "Y": 9, "Zr": 3}, "structure": {"method": "A learned potential's quench, last relaxed in r²SCAN+rVV10 by our DFT code.", "cubic_cell_side_angstrom": 10.592, "positions_angstrom": {"Al": [[10.37, 6.2, 7.66], [9.87, 3.88, 1.51], [9.29, 8.23, 2.83], [5.08, 1.29, 3.46], [2.93, 0.46, 5.06], [2.68, 5.98, 9.35], [10.44, 0.47, 3.25], [7.42, 2.9, 10.43], [7.28, 10.24, 4.45], [5.83, 9.83, 7.52], [3.19, 8.43, 8.06], [1.67, 8.55, 3.7], [5.52, 6.94, 6.8], [7.65, 5.51, 1.33], [5.47, 2.16, 8.36], [5.59, 5.18, 9.24], [5.82, 0.22, 10.43], [10.52, 5.22, 9.97], [8.66, 10.02, 0.76]], "Hf": [[8.44, 7.26, 5.5], [2.31, 5.98, 1.94], [0.4, 9.69, 6.56], [8.02, 4.37, 7.23], [2.8, 0.86, 8.61], [1.62, 2.95, 3.11], [10.16, 1.92, 9.59]], "O": [[10.35, 6.12, 5.92], [2.14, 8.4, 1.6], [9.9, 0.8, 7.52], [6.62, 6.35, 10.11], [1.28, 2.16, 8.53], [6.09, 3.49, 9.35], [2.05, 0.03, 10.36], [8.9, 2.54, 0.74], [1.44, 6.07, 0.05], [8.45, 4.42, 2.69], [3.92, 2.33, 7.55], [1.53, 9.08, 8.23], [6.85, 10.22, 6.17], [0.39, 3.56, 0.05], [1.1, 4.12, 4.93], [3.47, 7.55, 9.57], [1.46, 8.42, 5.51], [10.12, 2.61, 3.21], [6.55, 2.74, 6.88], [1.64, 5.9, 7.91], [7.14, 9.51, 10.54], [9.41, 6.71, 3.71], [8.37, 2.57, 8.83], [9.9, 4.62, 8.37], [10.19, 7.09, 9.21], [8.19, 8.82, 4.1], [4.28, 6.32, 2.1], [0.29, 0.5, 4.99], [0.54, 4.77, 2.48], [4.66, 9.79, 0.73], [6.35, 0.2, 3.1], [9.85, 10.57, 10.18], [6.24, 8.18, 7.9], [2.56, 2.19, 4.72], [9.3, 8.37, 1.04], [6.6, 4.11, 1.04], [8.19, 1.15, 4.76], [2.85, 9.88, 3.73], [2.94, 4.02, 2.03], [3.81, 7.37, 6.81], [4.43, 1.46, 9.83], [6.91, 6.83, 2.17], [3.97, 4.91, 9.86], [6.35, 7.16, 5.28], [8.94, 0.26, 2.28], [1.91, 6.8, 3.65], [9.31, 8.64, 6.78], [6.54, 1.58, 0.69], [7.88, 5.1, 5.29], [9.24, 3.13, 6.16], [9.16, 5.32, 0.48], [4.14, 9.91, 7.97], [2.15, 0.45, 6.66], [5.72, 2.98, 3.62], [6.41, 0.59, 8.54], [1.28, 1.07, 2.3], [8.34, 6.37, 7.49], [0.13, 9.22, 3.17], [3.91, 1.48, 2.19], [5.87, 5.36, 7.53], [4.63, 0.88, 5.1], [4.13, 5.14, 5.06]], "Y": [[5.83, 5.6, 3.73], [0.76, 2.34, 6.32], [5.31, 7.71, 0.82], [4.59, 3.15, 0.83], [2.22, 6.15, 5.7], [4.6, 3.13, 5.65], [8.06, 7.79, 9.16], [7.78, 2.15, 2.74], [0.78, 8.65, 10.37]], "Zr": [[2.88, 10.39, 1.59], [9.79, 4.73, 4.32], [8.09, 1.31, 6.75]]}}, "density": {"method": "The volume that VASP's r²SCAN+rVV10 gave after the learned potential's quench.", "known_error": "It was 4% from the measured density (root mean square) in 45 oxide glasses and dense films.", "g_per_cm3": 5.35}, "thermal_conductivity": {"method": "Calculated by the harmonic theory of Allen and Feldman, in r²SCAN+rVV10 without spin, by our plane-wave PAW DFT code. That relaxed the cell's atoms again at its volume, to 0.003 eV/Å, and found its force constants by perturbation theory, at 500 eV and Γ. They were interpolated to 4×4×4 wavevectors, with the long-ranged forces of the Born charges. A mode's diffusivity sums its couplings to the others by the heat flux, and we gave that sum's delta function a Gaussian's standard deviation of 1.3 meV, which is four spacings of the lower half of the modes. The modes have Bose–Einstein statistics, and the structure is frozen at every temperature. Anharmonicity, the long free paths of sound waves, any electrons' heat and a film's interfaces are left out.", "known_error": "It usually reads low, and it failed its check on films. For about 55 bulk oxide glasses at room temperature, it gave a median 0.8 of the measured value, and 0.65 to 1.1 for eight in ten. About a quarter of those were measured as diffusivities, which we multiplied by our own heat capacities. For 19 oxide and nitride films the median was 0.8 too, but that range was 0.5 to 1.6, and it predicted the changes between one laboratory's films no better than assuming none. In–Zn and In–Ga–Zn oxides read 0.45 to 0.75, and no oxide of Hf or Zr could be checked. Other temperatures are nearly unchecked, and the cold values can be much lower still, as Si₃N₄'s was at 100 K.", "at_300_k_w_per_m_k": 0.99, "along_x_y_and_z_at_300_k_w_per_m_k": [1.03, 0.944, 0.995], "by_temperature_w_per_m_k": {"100 K": 0.442, "150 K": 0.646, "200 K": 0.798, "250 K": 0.91, "300 K": 0.99, "400 K": 1.09, "500 K": 1.15, "600 K": 1.19}}, "dielectric_response": {"method": "Perturbation theory in r²SCAN+rVV10 by our DFT code, on a shifted 2×2×2 mesh, with the ions' part from the harmonic modes at Γ. One soft mode can dominate that part in a cell.", "known_error": "These weren't themselves checked against measurements. In 356 oxide cells both constants were a median 2% above those of a method in VASP, whose static constant erred by about 25% against measured oxides. That one was 1.6 to 1.8 times too high for five of nine films with much La or Zr, and only 0.4 to 0.6 of the four highest measured constants, those of Nb₂O₅, SrTa₂O₆, LaLuO₃ and a bismuth borate.", "electronic_dielectric_constant": 3.6, "static_dielectric_constant": 15.7, "mean_born_charges_e": {"Al": 2.81, "Hf": 4.65, "O": -2.17, "Y": 3.79, "Zr": 4.71}}, "run_times": ["r²SCAN+rVV10 relaxation, perturbation theory with a field and Allen–Feldman sums in our DFT code (100 atoms): 466 s on 16 vCPUs (AMD EPYC)."]}